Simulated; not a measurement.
{"formula": "SiC", "space_group": "F-43m", "property": "a dopant's or impurity's charge states, levels and formation energy", "of": {"defect": "Hf on C's site"}, "series": ["Guests on C's site in SiC (F-43m)", "Hf on C's site in different crystals"], "results": {"r²SCAN": {"method": {"name": "r²SCAN supercell at one k-point, searched from several starting structures in PBEsol, corrected for its size, and set against HSE06's band edges, with the energies of the states that are stable or nearly so from a larger supercell of 144 atoms", "program": "VASP 6.6.1 for the supercells and the alignment of the band edges, and our DFT code for the host's permittivities, gap in HSE06 and competing phases, with our own scripts for the search, the relaxations and the size correction", "known_error": "As it's run here, against 33 measured levels of 4d and 5d metals on a site (21 in Si or Ge), this method was 0.18 eV off on average, or 14% of the gap (35% at worst), and mostly too high, where guessing mid-gap is 26% off. Any that it didn't find in the gap (5) count as at its edge. That passed our mark. The tests of the method as it's run here weren't blind: the calculation, and our rules for which values count, were refined after results on those cases had been seen, though nothing was fitted to them. Formation energies were checked only for 8 interstitial 3d metals in Si, and were 0.43 eV (16%) from measured ones on average, and mostly too low.", "formation_energies": "They are VASP's, all lowered by 0.03 eV, which is our DFT code's difference from it on single points at a charge of +2, each with its own elements. That is because VASP's PAW files here are lighter."}, "values": {"host_band_gap_in_HSE06_eV": 2.23, "stable_charges": [4, 3, 2, 1, 0], "transition_levels": [{"charges": "+4/+3", "above_valence_band_eV": 0.06, "below_conduction_band_eV": 2.17}, {"charges": "+3/+2", "above_valence_band_eV": 0.37, "below_conduction_band_eV": 1.86}, {"charges": "+2/+1", "above_valence_band_eV": 1.65, "below_conduction_band_eV": 0.58}, {"charges": "+1/0", "above_valence_band_eV": 1.82, "below_conduction_band_eV": 0.41}], "formation_energy_with_fermi_level_at_valence_band_top_eV": {"+4": 6.63, "+3": 6.69, "+2": 7.06, "+1": 8.71, "0": 10.53, "-1": 13.49}, "formation_energy_with_fermi_level_in_mid_gap_eV": 9.28, "growth_for_these_energies": {"favours_the_defect": "most", "chemical_potentials_from_elements_at_0_K_eV": {"Hf": -1.65, "C": -0.52}, "in_equilibrium_with": ["solid HfSi from the Materials Project"]}, "unpaired_electrons": {"+4": 0, "+3": 1, "+2": 0, "+1": 1, "0": 0}, "capture_of_a_carrier": {"charge_before": 1, "captures": "hole", "zero_phonon_line_eV": 1.65, "relaxation_energy_eV": 0.44, "mean_phonon_energy_meV": 50, "huang_rhys_factor": 8.8, "classical_barrier_to_nonradiative_capture_eV": 0.83, "emission_peak_if_radiative_eV": 1.21, "emission_width_at_300_K_eV": 0.4}}, "bader_charges": {"method": "Bader's partition of r²SCAN's density in our DFT code, on VASP's structures and spins, in units of e. They are usually much smaller than formal charges.", "by_the_cell's_charge": {"+4": {"guest": 1.57, "atom_that_it_replaces": -2.89, "nearest_neighbours": [{"element": "Si", "count": 6, "mean_charge": 2.51, "in_the_perfect_crystal": 2.89}, {"element": "C", "count": 4, "mean_charge": -2.84, "in_the_perfect_crystal": -2.89}]}, "+3": {"guest": 1.45, "atom_that_it_replaces": -2.89, "nearest_neighbours": [{"element": "Si", "count": 3, "mean_charge": 2.12, "in_the_perfect_crystal": 2.89}, {"element": "C", "count": 3, "mean_charge": -2.66, "in_the_perfect_crystal": -2.89}]}, "+2": {"guest": 1.4, "atom_that_it_replaces": -2.89, "nearest_neighbours": [{"element": "Si", "count": 3, "mean_charge": 1.94, "in_the_perfect_crystal": 2.89}, {"element": "C", "count": 3, "mean_charge": -2.64, "in_the_perfect_crystal": -2.89}]}, "+1": {"guest": 1.2, "atom_that_it_replaces": -2.89, "nearest_neighbours": [{"element": "Si", "count": 6, "mean_charge": 2.43, "in_the_perfect_crystal": 2.89}, {"element": "C", "count": 3, "mean_charge": -2.78, "in_the_perfect_crystal": -2.89}]}, "0": {"guest": 1.02, "atom_that_it_replaces": -2.89, "nearest_neighbours": [{"element": "Si", "count": 7, "mean_charge": 2.33, "in_the_perfect_crystal": 2.89}, {"element": "C", "count": 3, "mean_charge": -2.86, "in_the_perfect_crystal": -2.89}]}}}, "second_code": {"method": "Our DFT code repeated the stable states in r²SCAN as single points on VASP's structures and spins, with its own PAW files and its own energies of the elements. It then searched each for a lower electronic state, with the spin free and the atoms held. The structures, the band edges, any change in a larger supercell and any hydrogen-like estimate are taken from the first calculation, so those aren't checked.", "levels_above_valence_band": {"(+4/+3)": {"VASP_eV": 0.06, "dft_eV": 0.12, "difference_as_percent_of_the_gap": 2.8}, "(+3/+2)": {"VASP_eV": 0.37, "dft_eV": 0.37, "difference_as_percent_of_the_gap": 0.2}, "(+2/+1)": {"VASP_eV": 1.65, "dft_eV": 1.64, "difference_as_percent_of_the_gap": -0.5}, "(+1/0)": {"VASP_eV": 1.82, "dft_eV": 1.8, "difference_as_percent_of_the_gap": -0.6}}, "formation_energy_from_the_elements_in_mid_gap": {"VASP_eV": 8.19, "dft_eV": 8.15, "difference_as_percent": -0.4}, "search_by_charge": {"+4": "It found no state more than 0.05 eV lower.", "+3": "It found no state more than 0.05 eV lower.", "+2": "It found no state more than 0.05 eV lower.", "+1": "It found no state more than 0.05 eV lower.", "0": "It found no state more than 0.05 eV lower."}}, "g0w0": {"method": "Our DFT code ran G₀W₀ from r²SCAN, without spin–orbit coupling, on the host's own cell, with a k-mesh of 6×6×6, and on the defect's closed shells, with the supercell's 72 sites and one k-point. A closed shell's quasiparticle gives the level with the atoms held, and our own code corrects that for the cell's size, taking its charge as a point. VASP's energy of the relaxation that follows is added where an electron leaves, and subtracted where one arrives. A level that takes several electrons at once is the mean of its steps. These levels weren't converged in the cell's size or checked against measurements, and a d or f level can depend strongly on the functional from which G₀W₀ starts.", "host's_gap_eV": 2.59, "levels": {"(+4/+3)": {"r²SCAN's_level_as_percent_of_HSE06's_gap": 3, "G₀W₀'s_level_above_its_valence_band_eV": 0.05, "as_percent_of_its_gap": 2, "steps": [{"from_charge": 4, "to_charge": 3, "G₀W₀'s_level_with_the_atoms_held_eV": 0.52, "r²SCAN's_relaxation_energy_eV": 0.31, "change_in_a_larger_supercell_eV": -0.16}]}, "(+3/+2)": {"r²SCAN's_level_as_percent_of_HSE06's_gap": 17, "G₀W₀'s_level_above_its_valence_band_eV": 0.38, "as_percent_of_its_gap": 15, "steps": [{"from_charge": 2, "to_charge": 3, "G₀W₀'s_level_with_the_atoms_held_eV": 0.07, "r²SCAN's_relaxation_energy_eV": 0.36, "change_in_a_larger_supercell_eV": -0.05}]}, "(+2/+1)": {"r²SCAN's_level_as_percent_of_HSE06's_gap": 74, "G₀W₀'s_level_above_its_valence_band_eV": 1.63, "as_percent_of_its_gap": 63, "steps": [{"from_charge": 2, "to_charge": 1, "G₀W₀'s_level_with_the_atoms_held_eV": 2.0, "r²SCAN's_relaxation_energy_eV": 0.38, "change_in_a_larger_supercell_eV": 0.02}]}, "(+1/0)": {"r²SCAN's_level_as_percent_of_HSE06's_gap": 82, "G₀W₀'s_level_above_its_valence_band_eV": 1.94, "as_percent_of_its_gap": 75, "steps": [{"from_charge": 0, "to_charge": 1, "G₀W₀'s_level_with_the_atoms_held_eV": 1.52, "r²SCAN's_relaxation_energy_eV": 0.31, "change_in_a_larger_supercell_eV": 0.1}]}}}}, "HSE06": {"method": {"name": "HSE06 supercell at one k-point, with the atoms relaxed from where r²SCAN left them after a search in PBEsol, and corrected for its size, with r²SCAN's changes of energy in a larger supercell of 144 atoms", "program": "Our DFT code, after the semilocal runs in VASP 6.6.1, with our own scripts for the search, the relaxations and the size correction", "known_error": "As it's run here, against 33 measured levels of 4d and 5d metals on a site (21 in Si or Ge), this method was 0.12 eV off on average, or 10% of the gap (32% at worst), and mostly too high, where guessing mid-gap is 26% off. Any that it didn't find in the gap (6) count as at its edge. That passed our mark. The tests of the method as it's run here weren't blind: the calculation, and our rules for which values count, were refined after results on those cases had been seen, though nothing was fitted to them."}, "values": {"host_band_gap_eV": 2.23, "stable_charges": [4, 3, 2, 1, 0], "transition_levels": [{"charges": "+4/+3", "above_valence_band_eV": 0.05, "below_conduction_band_eV": 2.17}, {"charges": "+3/+2", "above_valence_band_eV": 0.23, "below_conduction_band_eV": 2.0}, {"charges": "+2/+1", "above_valence_band_eV": 1.56, "below_conduction_band_eV": 0.67}, {"charges": "+1/0", "above_valence_band_eV": 1.7, "below_conduction_band_eV": 0.52}], "capture_of_a_carrier": {"charge_before": 1, "captures": "hole", "zero_phonon_line_eV": 1.56, "relaxation_energy_eV": 0.45, "mean_phonon_energy_meV": 49, "huang_rhys_factor": 9.2, "classical_barrier_to_nonradiative_capture_eV": 0.67, "emission_peak_if_radiative_eV": 1.11, "emission_width_at_300_K_eV": 0.41}}}, "DD-RSH-CAM": {"method": {"name": "DD-RSH-CAM supercell at one k-point, with the atoms relaxed from where r²SCAN left them after a search in PBEsol, and corrected for its size, with r²SCAN's changes of energy in a larger supercell of 144 atoms", "program": "Our DFT code, after the semilocal runs in VASP 6.6.1, with our own scripts for the search, the relaxations and the size correction", "known_error": "As it's run here, against 31 measured levels of 4d and 5d metals on a site (21 in Si or Ge), this method was 0.17 eV off on average, or 13% of the gap (32% at worst), and mostly too high, where guessing mid-gap is 25% off. Any that it didn't find in the gap (6) count as at its edge. That passed our mark. It gave no value for 2 more. The tests of the method as it's run here weren't blind: the calculation, and our rules for which values count, were refined after results on those cases had been seen, though nothing was fitted to them."}, "values": {"host_band_gap_eV": 2.44, "stable_charges": [4, 3, 2, 1, 0], "transition_levels": [{"charges": "+4/+3", "above_valence_band_eV": 0.29, "below_conduction_band_eV": 2.16}, {"charges": "+3/+2", "above_valence_band_eV": 0.39, "below_conduction_band_eV": 2.05}, {"charges": "+2/+1", "above_valence_band_eV": 1.67, "below_conduction_band_eV": 0.78}, {"charges": "+1/0", "above_valence_band_eV": 1.81, "below_conduction_band_eV": 0.64}], "capture_of_a_carrier": {"charge_before": 1, "captures": "hole", "zero_phonon_line_eV": 1.67, "relaxation_energy_eV": 0.42, "mean_phonon_energy_meV": 49, "huang_rhys_factor": 8.6, "classical_barrier_to_nonradiative_capture_eV": 0.92, "emission_peak_if_radiative_eV": 1.24, "emission_width_at_300_K_eV": 0.39}}}}, "agreement": "The functionals r²SCAN, HSE06 and DD-RSH-CAM agree that this defect can turn positive (a donor level), and that it is stable at a charge of +4, +3, +2, +1 and 0. A level counts here however deep it is, and needn't dope the crystal. Of the levels that can be compared, (+4/+3) differs most: r²SCAN, HSE06 and DD-RSH-CAM put it 3%, 2% and 12% of the way up their gaps, and differ by 10% of the gap. These results aren't independent: the hybrids start from r²SCAN's structures and spins, or from each other's, and try no other charge, and r²SCAN takes HSE06's band edges.", "formation_energy_from_the_elements_in_mid_gap": {"about": "The guest comes from its element at 0 K, and any atom that it replaces returns to its own, so no compound limits their chemical potentials. The Fermi level is in the middle of HSE06's gap, and each method has its own lowest charge there. The elements have r²SCAN's structures and magnetic orders in each method, but for weak moments and moves worth under 0.05 eV, and any change that r²SCAN found in a larger supercell is added in each. Unless it's noted otherwise, the r²SCAN and rev-vdW-DF2 values are VASP's, shifted by our DFT code's difference from it on single points in r²SCAN. The HSE06 value comes from the same code and supercells as its levels, with no dispersion forces. The rev-vdW-DF2 value comes from single points in VASP on r²SCAN's structures and spins, at each charge within 0.5 eV of the lowest in r²SCAN. HSE06's and rev-vdW-DF2's formation energies haven't been checked against measurements. HSE06's value rests on elemental Hf, and a hybrid is poorly suited to a metal with partly filled d bands.", "r²SCAN": {"program": "VASP, shifted towards our DFT code", "charge": 2, "energy_eV": 8.15}, "HSE06": {"program": "our DFT code", "charge": 2, "energy_eV": 8.28, "by_charge_with_fermi_level_at_valence_band_top_eV": {"+4": 5.77, "+3": 5.82, "+2": 6.05, "+1": 7.61, "0": 9.32}}, "rev-vdW-DF2": {"program": "VASP, shifted towards our DFT code", "charge": 2, "energy_eV": 7.95}, "agreement": {"on_the_sign": "they agree", "spread_eV": 0.33, "spread_as_percent_of_the_mean_size": 4}}, "explaining_quantities": {"about": "These are for the first supercell, and the charges that came out stable, except those whose energy is only an estimate. Each functional relaxes from the last one's structure, and stops once it's predicted to gain under 8 meV more (16 in r²SCAN, after its first step), so distances may be a few hundredths of an Å off its own minimum, or still the last one's. One k-point can split bonds that should be equal, by as much as 6% for a soft centre in a narrow gap, and so a splitting of that size doesn't show a real distortion. A guest's move off its site may be false too. Orbitals are Kohn–Sham ones at the supercell's one k-point, which misses the band edges, and count from that functional's own valence-band top with no correction for the cell's charge, so they aren't transition levels. The nearest atoms needn't all be bonded.", "host_band_edges_on_r²SCAN's_structure_with_the_mean_potentials_aligned": {"r²SCAN": {"valence_band_top_eV": 0.0, "conduction_band_bottom_eV": 1.72}, "HSE06": {"valence_band_top_eV": -0.49, "conduction_band_bottom_eV": 1.74}}, "host_static_permittivity_in_r²SCAN_principal_values": [9.9, 9.9, 9.9], "r²SCAN": {"moments_and_shares": "within VASP's atomic spheres", "nearest_atoms_of_the_replaced_atom_Å": {"Si": [1.89, 1.89, 1.89, 1.89]}, "by_charge": {"+4": {"nearest_atoms_Å": {"Si": [2.38, 2.39, 2.75, 2.76, 2.82, 2.83], "C": [2.42, 2.42, 2.42, 2.43]}, "guest_off_its_site_Å": 1.11, "largest_move_of_a_host_atom_Å": 0.92, "the_cell's_moment_μB": 0, "highest_filled_orbital": {"eV": 0.22, "percent_on_the_guest": 34}, "lowest_empty_orbital": {"eV": 1.16, "percent_on_the_guest": 43}}, "+3": {"nearest_atoms_Å": {"C": [2.16, 2.17, 2.18], "Si": [2.38, 2.38, 2.42, 2.66, 2.67, 2.68]}, "guest_off_its_site_Å": 1.3, "largest_move_of_a_host_atom_Å": 0.59, "the_cell's_moment_μB": 1, "moment_on_the_guest_μB": 0.3, "highest_filled_orbital": {"eV": 0.41, "percent_on_the_guest": 38}, "lowest_empty_orbital": {"eV": 1.16, "percent_on_the_guest": 41}}, "+2": {"nearest_atoms_Å": {"C": [2.16, 2.17, 2.17], "Si": [2.36, 2.36, 2.36, 2.64, 2.66, 2.66]}, "guest_off_its_site_Å": 1.32, "largest_move_of_a_host_atom_Å": 0.46, "the_cell's_moment_μB": 0, "highest_filled_orbital": {"eV": 0.6, "percent_on_the_guest": 37}, "lowest_empty_orbital": {"eV": 1.94, "percent_on_the_guest": 34}}, "+1": {"nearest_atoms_Å": {"C": [2.27, 2.27, 2.27], "Si": [2.35, 2.35, 2.36, 2.71, 2.73, 2.74]}, "guest_off_its_site_Å": 1.15, "largest_move_of_a_host_atom_Å": 0.52, "the_cell's_moment_μB": 1, "moment_on_the_guest_μB": 0.23, "highest_filled_orbital": {"eV": 1.32, "percent_on_the_guest": 38}, "lowest_empty_orbital": {"eV": 1.75, "percent_on_the_guest": 37}}, "0": {"nearest_atoms_Å": {"Si": [2.32, 2.34, 2.34, 2.73, 2.79, 2.8, 2.81], "C": [2.35, 2.36, 2.36]}, "guest_off_its_site_Å": 1.03, "largest_move_of_a_host_atom_Å": 0.54, "the_cell's_moment_μB": 0, "highest_filled_orbital": {"eV": 1.2, "percent_on_the_guest": 41}, "lowest_empty_orbital": {"eV": 2.47, "percent_on_the_guest": 22}}}}, "HSE06": {"moments_and_shares": "Hirshfeld's and Voronoi's, in our DFT code", "nearest_atoms_of_the_replaced_atom_Å": {"Si": [1.89, 1.89, 1.89, 1.89]}, "by_charge": {"+4": {"nearest_atoms_Å": {"Si": [2.38, 2.38, 2.75, 2.76, 2.82, 2.83], "C": [2.42, 2.42, 2.43, 2.43]}, "guest_off_its_site_Å": 1.1, "largest_move_of_a_host_atom_Å": 0.91, "the_cell's_moment_μB": 0, "highest_filled_orbital": {"eV": 0.43, "percent_on_the_guest": 20}, "lowest_empty_orbital": {"eV": 1.87, "percent_on_the_guest": 26}}, "+3": {"nearest_atoms_Å": {"C": [2.14, 2.16, 2.18], "Si": [2.36, 2.38, 2.45, 2.67]}, "guest_off_its_site_Å": 1.29, "largest_move_of_a_host_atom_Å": 0.6, "the_cell's_moment_μB": 1, "moment_on_the_guest_μB": 0.29, "highest_filled_orbital": {"eV": 0.5, "percent_on_the_guest": 19}, "lowest_empty_orbital": {"eV": 1.73, "percent_on_the_guest": 20}}, "+2": {"nearest_atoms_Å": {"C": [2.15, 2.16, 2.17], "Si": [2.35, 2.36, 2.36, 2.65, 2.67, 2.67]}, "guest_off_its_site_Å": 1.31, "largest_move_of_a_host_atom_Å": 0.46, "the_cell's_moment_μB": 0, "highest_filled_orbital": {"eV": 0.66, "percent_on_the_guest": 19}, "lowest_empty_orbital": {"eV": 2.51, "percent_on_the_guest": 12}}, "+1": {"nearest_atoms_Å": {"C": [2.26, 2.26, 2.26], "Si": [2.35, 2.35, 2.35, 2.72, 2.74, 2.74]}, "guest_off_its_site_Å": 1.15, "largest_move_of_a_host_atom_Å": 0.52, "the_cell's_moment_μB": 1, "moment_on_the_guest_μB": 0.24, "highest_filled_orbital": {"eV": 1.51, "percent_on_the_guest": 19}, "lowest_empty_orbital": {"eV": 2.32, "percent_on_the_guest": 16}}, "0": {"nearest_atoms_Å": {"Si": [2.34, 2.35, 2.36, 2.72, 2.78, 2.79, 2.79], "C": [2.35, 2.35, 2.35]}, "guest_off_its_site_Å": 1.03, "largest_move_of_a_host_atom_Å": 0.55, "the_cell's_moment_μB": 0, "highest_filled_orbital": {"eV": 1.36, "percent_on_the_guest": 20}, "lowest_empty_orbital": {"eV": 2.98, "percent_on_the_guest": 6}}}}, "DD-RSH-CAM": {"moments_and_shares": "Hirshfeld's and Voronoi's, in our DFT code", "nearest_atoms_of_the_replaced_atom_Å": {"Si": [1.89, 1.89, 1.89, 1.89]}, "by_charge": {"+4": {"nearest_atoms_Å": {"Si": [2.39, 2.39, 2.75, 2.76, 2.82, 2.83], "C": [2.42, 2.42, 2.42, 2.43]}, "guest_off_its_site_Å": 1.1, "largest_move_of_a_host_atom_Å": 0.92, "the_cell's_moment_μB": 0, "highest_filled_orbital": {"eV": 0.43, "percent_on_the_guest": 19}, "lowest_empty_orbital": {"eV": 2.15, "percent_on_the_guest": 26}}, "+3": {"nearest_atoms_Å": {"C": [2.15, 2.16, 2.19], "Si": [2.38, 2.39, 2.45, 2.67, 2.69, 2.69]}, "guest_off_its_site_Å": 1.29, "largest_move_of_a_host_atom_Å": 0.61, "the_cell's_moment_μB": 1, "moment_on_the_guest_μB": 0.29, "highest_filled_orbital": {"eV": 0.53, "percent_on_the_guest": 19}, "lowest_empty_orbital": {"eV": 2.01, "percent_on_the_guest": 19}}, "+2": {"nearest_atoms_Å": {"C": [2.16, 2.17, 2.17], "Si": [2.36, 2.37, 2.37, 2.65, 2.67, 2.67]}, "guest_off_its_site_Å": 1.3, "largest_move_of_a_host_atom_Å": 0.47, "the_cell's_moment_μB": 0, "highest_filled_orbital": {"eV": 0.69, "percent_on_the_guest": 19}, "lowest_empty_orbital": {"eV": 2.75, "percent_on_the_guest": 12}}, "+1": {"nearest_atoms_Å": {"C": [2.26, 2.26, 2.26], "Si": [2.37, 2.37, 2.37, 2.71, 2.73, 2.74]}, "guest_off_its_site_Å": 1.16, "largest_move_of_a_host_atom_Å": 0.53, "the_cell's_moment_μB": 1, "moment_on_the_guest_μB": 0.23, "highest_filled_orbital": {"eV": 1.5, "percent_on_the_guest": 18}, "lowest_empty_orbital": {"eV": 2.57, "percent_on_the_guest": 16}}, "0": {"nearest_atoms_Å": {"Si": [2.34, 2.36, 2.37, 2.73, 2.78, 2.79, 2.79], "C": [2.35, 2.35, 2.35]}, "guest_off_its_site_Å": 1.04, "largest_move_of_a_host_atom_Å": 0.56, "the_cell's_moment_μB": 0, "highest_filled_orbital": {"eV": 1.34, "percent_on_the_guest": 20}, "lowest_empty_orbital": {"eV": 3.23, "percent_on_the_guest": 6}}}}}, "structure": {"host": {"relaxed_in": "r²SCAN", "relaxed_by": "our DFT code", "cell": {"a": 4.357}, "sites": [["Si", "4a", 0, 0, 0], ["C", "4c", 0.25, 0.25, 0.25]], "starting_structure": "a measured one from the Crystallography Open Database"}, "defect_in_r²SCAN": {"supercell_vectors_Å": [[0.0, -4.357, 8.713], [8.713, 0.0, 4.357], [-4.357, 8.713, 0.0]], "the_16_nearest_atoms_from_the_guest_by_charge_Å": {"+4": [["Si", 0.41, -1.64, 1.68], ["Si", 0.4, 1.66, -1.67], ["C", 1.1, 0.03, 2.15], ["C", 1.1, -2.15, 0.02], ["C", 1.1, 0.0, -2.15], ["C", 1.09, 2.17, -0.02], ["Si", 2.28, -1.09, -1.09], ["Si", 2.27, 1.12, 1.09], ["Si", -2.34, 1.13, 1.1], ["Si", -2.36, -1.1, -1.11], ["C", -1.11, -2.11, -2.1], ["C", -1.09, 2.16, 2.12], ["C", 3.29, 0.02, 0.0], ["C", -1.17, -2.25, 2.27], ["C", -1.17, 2.28, -2.27], ["Si", -0.03, -1.09, -3.25]], "+3": [["C", -0.79, 1.45, 1.4], ["C", 1.42, 1.43, -0.81], ["C", 1.45, -0.76, 1.43], ["Si", 0.41, 0.44, -2.3], ["Si", -2.3, 0.44, 0.39], ["Si", 0.57, -2.29, 0.57], ["Si", 0.33, 0.38, 2.61], ["Si", 2.63, 0.36, 0.3], ["Si", 0.34, 2.64, 0.31], ["Si", -1.81, -1.71, -1.81], ["C", -0.81, -2.98, 1.49], ["C", 1.49, -2.99, -0.8], ["C", -3.07, -0.76, 1.5], ["C", 1.51, -0.77, -3.06], ["C", -0.81, 1.53, -3.06], ["C", -3.06, 1.55, -0.81]], "+2": [["C", -0.78, 1.44, 1.41], ["C", 1.44, 1.42, -0.8], ["C", 1.44, -0.79, 1.42], ["Si", 0.4, -2.29, 0.4], ["Si", 0.4, 0.4, -2.29], ["Si", -2.3, 0.4, 0.38], ["Si", 0.33, 0.34, 2.6], ["Si", 2.62, 0.32, 0.31], ["Si", 0.35, 2.62, 0.32], ["Si", -1.75, -1.73, -1.74], ["C", 1.52, -0.8, -3.05], ["C", -3.06, -0.79, 1.5], ["C", -0.8, -3.06, 1.51], ["C", 1.51, -3.06, -0.8], ["C", -0.8, 1.51, -3.07], ["C", -3.06, 1.52, -0.8]], "+1": [["C", 1.53, -0.7, 1.52], ["C", -0.7, 1.55, 1.5], ["C", 1.53, 1.52, -0.72], ["Si", 0.59, -2.2, 0.59], ["Si", -2.2, 0.6, 0.57], ["Si", 0.58, 0.6, -2.2], ["Si", 0.41, 0.44, 2.64], ["Si", 2.67, 0.42, 0.4], ["Si", 0.43, 2.67, 0.41], ["Si", -1.66, -1.62, -1.64], ["C", 1.61, -0.7, -2.95], ["C", -0.72, -2.95, 1.62], ["C", 1.61, -2.96, -0.71], ["C", -2.97, -0.68, 1.6], ["C", -0.72, 1.62, -2.97], ["C", -2.97, 1.63, -0.71]], "0": [["Si", -2.1, -0.69, -0.71], ["Si", 0.72, -0.7, 2.11], ["Si", 0.7, 2.11, -0.72], ["C", 1.6, -1.6, 0.62], ["C", 1.59, 0.63, -1.62], ["C", -0.63, -1.61, -1.61], ["Si", -1.58, 1.59, 1.57], ["Si", 2.7, -0.48, -0.51], ["Si", 0.48, -2.71, -0.49], ["Si", 0.48, -0.5, -2.72], ["C", -2.86, -1.67, 0.63], ["C", -0.64, -1.67, 2.87], ["C", 1.69, 0.66, 2.86], ["C", 1.68, 2.89, 0.62], ["C", -2.88, 0.64, -1.69], ["C", -0.64, 2.88, -1.7]]}}}, "notes": {"on all the methods": ["Charges from +6 to −2 were calculated, in a supercell of 72 atoms whose images lie 9.7 Å apart. There, at one mean-value k-point, away from Γ, VASP relaxed 117 defect structures with PBEsol, and then, with r²SCAN, the best at each charge that the defect held. A relaxation stops, often at its first step in the second functional, once it is predicted to gain under 4 meV more in the first or 8 meV in the second (16 after its first step), and that gain is counted. One that runs out of steps may have up to 50 meV left. The size correction (after Kumagai and Oba) uses a static permittivity of 9.9. Of the structures in PBEsol, 60 began from random distortions, at charges of +4, +3, +2, +1 and 0. Where PBEsol left other forms near the best there, the lowest few were relaxed in r²SCAN too. Last, seven in PBEsol began from the best structure of a nearby charge, which led to a lower state at a charge of −1. That stage, with its finds carried to nearby charges, lowered the first supercell's own state by 0.06 eV at −1. Since the first supercell's size can decide between close structures, two more of them, at charges of +3 and +1, were relaxed in r²SCAN in a larger one too. So was one that came of relaxing a winner's structure at a nearby charge in the first supercell, at a charge of +4. For the charge +3 such a structure lies 0.10 eV (4% of HSE06's gap) below the earlier choice there, and 0.09 eV above it in the first supercell. It takes that one's place in both cells. A structure that was replaced didn't go on to the hybrids, in which it could be the lower. Its best at +6 and +5 was so far from stable in PBEsol that it was taken no further.", "An electron that might trap itself beside it wasn't sought.", "Only the nearest neighbours are listed, so longer bonds may be left out.", "Every value leaves out spin–orbit coupling, which in r²SCAN hardly changes the host's gap. It is strong in the 5d shell of Hf, so any level or spin that involves that shell is less sure.", "The host was relaxed with its symmetry kept. On a coarser k-mesh that both codes took, VASP's gap with the supercell's PAW files differs from our DFT code's in HSE06 by +0.004 eV (+0.2%), and in DD-RSH-CAM by +0.025 eV (+1.0%).", "DD-RSH-CAM's share of exact exchange comes from the electronic permittivity in r²SCAN, and wasn't made self-consistent. Fitted to the screening in the random-phase approximation on r²SCAN's bands, its inverse range is 1.45 Å⁻¹.", "The search can still miss a lower structure. In 91 settled defects of a random sample, twelve further random starting structures at each charge that they held lowered the least energy at some Fermi level by over 0.1 eV in 11, in r²SCAN's first supercell. The median of those falls was 0.4 eV (17% of the gap), and the largest 1.9 eV. Counting unstable charges too, 27 of 424 states fell by over 0.1 eV. This record's values include no such further random structures.", "At a charge of −1, the search's last stage replaced its earlier state, for a gain of under 0.5 eV. That earlier state could still be the lower in a larger supercell or a hybrid.", "To scale any error here, 0.1 eV is 4.5% of this crystal's gap in HSE06. The tests and other runs of ours that the methods' notes cite mostly used earlier builds of the programs."], "on r²SCAN": ["Aligned by the mean electrostatic potential, HSE06's valence-band top lies 0.49 eV below r²SCAN's, and its conduction-band bottom 0.01 eV above r²SCAN's, whose gap is 1.72 eV with the supercell's settings. Unless it is said below, a deep level stays put while those edges move, so its depth changes by that edge's shift.", "With r²SCAN, VASP also relaxed the states that are stable or nearly so in a larger supercell, of 144 atoms whose images lie 12.7 Å apart, and corrected them likewise. That changed their energies by +0.21 eV at +4, +0.04 eV at +3, −0.01 eV at +2, +0.01 eV at +1 and +0.11 eV at 0. The results include those changes, while the structures and the relaxation that follows a capture are the first cell's. Any other charge takes the change of the nearest one that was repeated, or of that one's earlier structure where the larger cell chose another. Counting from the valence-band top, and with the structures that the larger cell chose, the first cell alone gave (+4/+3) at 0.22 eV; (+3/+2) at 0.42 eV; (+2/+1) at 1.63 eV; (+1/0) at 1.71 eV. A still larger cell might move (+4/+3) and (+1/0) by up to as much again, either way.", "At a charge of 0, it has 7 Si at 2.32 to 2.81 Å and 3 C at 2.36 Å, where C had 4 Si at 1.89 Å, and lies 1.0 Å off the site. At a charge of +1, with one unpaired electron and 41% of the atoms' spin on one Hf, it has 3 C at 2.27 Å and 6 Si at 2.35 to 2.74 Å, where C had 4 Si at 1.89 Å (of which 1 Si is now 2.84 Å away), and lies 1.2 Å off the site. At a charge of +2, it has 3 C at 2.17 Å and 3 Si at 2.36 Å, where C had 4 Si at 1.89 Å (of which 1 Si is now 3.01 Å away), and lies 1.3 Å off the site. At a charge of +3, with one unpaired electron and 66% of the atoms' spin on one Hf and one Si, it has 3 C at 2.17 Å and 3 Si at 2.38 to 2.42 Å, where C had 4 Si at 1.89 Å (of which 1 Si is now 3.08 Å away), and lies 1.3 Å off the site. At a charge of +4, it has 6 Si at 2.38 to 2.83 Å and 4 C at 2.42 Å, where C had 4 Si at 1.89 Å, and lies 1.1 Å off the site, and 2 Si atoms have moved 0.9 Å away from the defect's site.", "At a charge of +1 the defect can capture a hole from the valence-band top, which frees 1.65 eV. The atoms then move, by 2.5 amu^½ Å in mass-weighted distance, and give 0.44 eV to phonons, so the emission peaks at 1.21 eV. Of that relaxation, 0.10 eV is the correction for the cell's size, mostly for the ions' polarisation beyond it. The motion and its forces are only those within the cell. By the forces that set off that motion, the phonons' mean energy is 50 meV, and so the Huang–Rhys factor is 8.8. That makes the band 0.35 eV wide at half its height in the cold, and 0.40 eV at 300 K. The two states' parabolas cross 0.83 eV up, which is the classical barrier to capture without light. Any error in HSE06's gap passes into these energies. Stiff modes rule the phonons' mean energy, so the Huang–Rhys factor is a lower bound. This isn't the light of a transition within Hf's own d or f shells, which wasn't calculated. In our tests of an earlier version of this method in GaN, emission peaks were 0.15 to 0.9 eV too low, or 4 to 26% of its gap.", "Where Hf has a partly filled d or f shell, its levels are less sure, since r²SCAN misplaces such a shell. That near the valence-band top, and at so high a charge, (+4/+3) may not lie in the gap at all, given the error of the correction for the cell's size.", "With the Fermi level at the valence-band top, the formation energy is 16.59 eV at a charge of −2. By these runs that charge is never stable, and in a larger cell the defect may not keep it.", "The supercell's shape and volume were held, and the strain around this Hf reaches its images, so the formation energies may be too high or too low.", "At a charge of −1, where it isn't stable, the last carriers may be the band's own, which only so small a cell holds near the defect. The size correction reaches 3.5 eV in the first supercell, so the energy at a charge of +4 and +3 is less sure. The level (+4/+3) lies inside r²SCAN's own valence band, and would leave the gap if it moved with that edge to HSE06's. The level (+3/+2) lies inside r²SCAN's own valence band, and would leave the gap if it moved with that edge to HSE06's. The charge +1 is stable by only 0.08 eV, which is within this method's error, so it may not be stable at all.", "The chemical potentials rest on energies at 0 K in r²SCAN, by our DFT code, of the elements, the host and any competing phases, each relaxed within its symmetry and searched for lower magnetic states in small cells. Those phases were picked from lists of known and predicted crystals by earlier calculations and learned potentials' estimates, so one may have been missed. Unmeasured cells that seem to be only the host with a little of the guest weren't counted.", "The formation energy depends only on the difference between the two chemical potentials, and other pairs may give the same."], "on HSE06": ["Our DFT code then relaxed the perfect cell and nine of the defect's structures in HSE06, on the same lattice. The perfect cell's atoms hardly moved. The valence-band top is the perfect cell's highest level, moved by HSE06's step from its k-point to the true top, and the gap of 2.2 eV is HSE06's by our DFT code.", "At each structure's end our DFT code searched for a lower electronic state, with the net spin free. The atoms were held in that search, so it can miss a state that is lower only once they have moved. For the states that count it found none more than 0.03 eV lower.", "With r²SCAN, VASP also relaxed the states that are stable or nearly so in a larger supercell, of 144 atoms whose images lie 12.7 Å apart, and corrected them likewise. That changed their energies by +0.21 eV at +4, +0.04 eV at +3, −0.01 eV at +2, +0.01 eV at +1 and +0.11 eV at 0. HSE06 wasn't run in that cell, and its energies at those charges are given the same changes. A still larger cell might move a level by up to as much again, either way. Any other charge takes the change of the nearest one that was repeated, or of that one's earlier structure where the larger cell chose another.", "As the Fermi level rises through the gap, the defect's charge goes from +4 to +3, then +2, then +1, then 0. (+4/+3) lies 0.05 eV above the valence-band top and 2.17 eV below the conduction-band bottom. (+3/+2) lies 0.23 eV above the valence-band top and 2.00 eV below the conduction-band bottom. (+2/+1) lies 1.56 eV above the valence-band top and 0.67 eV below the conduction-band bottom. (+1/0) lies 1.70 eV above the valence-band top and 0.52 eV below the conduction-band bottom. No negative state was found to be stable in the gap.", "Counting from the valence-band top, the study from r²SCAN's energies, in the same gap, has (+4/+3) at 0.06 eV; (+3/+2) at 0.37 eV; (+2/+1) at 1.65 eV; (+1/0) at 1.82 eV.", "At a charge of 0, it has 7 Si at 2.34 to 2.79 Å and 3 C at 2.35 Å, where C had 4 Si at 1.89 Å, and lies 1.0 Å off the site. At a charge of +1, with one unpaired electron, it has 3 C at 2.26 Å and 6 Si at 2.35 to 2.74 Å, where C had 4 Si at 1.89 Å (of which 1 Si is now 2.83 Å away), and lies 1.1 Å off the site. At a charge of +2, it has 3 C at 2.16 Å and 3 Si at 2.36 Å, where C had 4 Si at 1.89 Å (of which 1 Si is now 2.99 Å away), and lies 1.3 Å off the site. At a charge of +3, with one unpaired electron and 53% of the atoms' spin on one Hf and one Si, it has 3 C at 2.14 to 2.18 Å and 3 Si at 2.36 to 2.45 Å, where C had 4 Si at 1.89 Å (of which 1 Si is now 3.06 Å away), and lies 1.3 Å off the site. At a charge of +4, it has 6 Si at 2.38 to 2.83 Å and 4 C at 2.43 Å, where C had 4 Si at 1.89 Å, and lies 1.1 Å off the site, and 2 Si atoms have moved 0.9 Å away from the defect's site.", "The defect's own relaxation in HSE06 gained 0.03 eV at +4, 0.01 eV at +3, 0.01 eV at +2, 0.00 eV at +1, 0.02 eV at 0, 0.02 eV at −1 and 0.01 eV at −2.", "At a charge of +1 the defect can capture a hole from the valence-band top, which frees 1.56 eV. The atoms then move, by 2.5 amu^½ Å in mass-weighted distance, and give 0.45 eV to phonons, so the emission peaks at 1.11 eV. Of that relaxation, 0.10 eV is the correction for the cell's size, mostly for the ions' polarisation beyond it. The motion and its forces are only those within the cell. By the forces that set off that motion, the phonons' mean energy is 49 meV, and so the Huang–Rhys factor is 9.2. That makes the band 0.35 eV wide at half its height in the cold, and 0.41 eV at 300 K. The two states' parabolas cross 0.67 eV up, which is the classical barrier to capture without light. Any error in HSE06's gap passes into these energies. Stiff modes rule the phonons' mean energy, so the Huang–Rhys factor is a lower bound. This isn't the light of a transition within Hf's own d or f shells, which wasn't calculated. This hybrid's light, as it's calculated here, wasn't checked against measurement.", "Where Hf has a partly filled d or f shell, its levels are less sure, since its starting structures and spins come from semilocal functionals, and a hybrid too can misplace such a shell. That near the valence-band top, and at so high a charge, (+4/+3) and (+3/+2) may not lie in the gap at all, given the error of the correction for the cell's size.", "The charges +3 and +1 are stable by 0.09 eV at most, which is within this method's error, so they may not all be stable."], "on DD-RSH-CAM": ["Our DFT code then relaxed the perfect cell and nine of the defect's structures in DD-RSH-CAM, on the same lattice. The perfect cell's atoms hardly moved. The valence-band top is the perfect cell's highest level, moved by DD-RSH-CAM's step from its k-point to the true top, and the gap of 2.4 eV is DD-RSH-CAM's by our DFT code. DD-RSH-CAM's share of exact exchange falls from 100% at short range to 15% at long range, which is the inverse of the crystal's electronic permittivity, and is half way between at 0.3 Å.", "At each structure's end our DFT code searched for a lower electronic state, with the net spin free. The atoms were held in that search, so it can miss a state that is lower only once they have moved. For the states that count it found none more than 0.03 eV lower.", "With r²SCAN, VASP also relaxed the states that are stable or nearly so in a larger supercell, of 144 atoms whose images lie 12.7 Å apart, and corrected them likewise. That changed their energies by +0.21 eV at +4, +0.04 eV at +3, −0.01 eV at +2, +0.01 eV at +1 and +0.11 eV at 0. DD-RSH-CAM wasn't run in that cell, and its energies at those charges are given the same changes. A still larger cell might move a level by up to as much again, either way. Any other charge takes the change of the nearest one that was repeated, or of that one's earlier structure where the larger cell chose another.", "As the Fermi level rises through the gap, the defect's charge goes from +4 to +3, then +2, then +1, then 0. (+4/+3) lies 0.29 eV above the valence-band top and 2.16 eV below the conduction-band bottom. (+3/+2) lies 0.39 eV above the valence-band top and 2.05 eV below the conduction-band bottom. (+2/+1) lies 1.67 eV above the valence-band top and 0.78 eV below the conduction-band bottom. (+1/0) lies 1.81 eV above the valence-band top and 0.64 eV below the conduction-band bottom. No negative state was found to be stable in the gap.", "Counting from the valence-band top, the study from r²SCAN's energies, in HSE06's gap of 2.2 eV, has (+4/+3) at 0.06 eV; (+3/+2) at 0.37 eV; (+2/+1) at 1.65 eV; (+1/0) at 1.82 eV. That puts (+4/+3) 2.16 eV, (+3/+2) 1.86 eV, (+2/+1) 0.58 eV and (+1/0) 0.41 eV below HSE06's conduction-band bottom.", "At a charge of 0, it has 7 Si at 2.34 to 2.79 Å and 3 C at 2.35 Å, where C had 4 Si at 1.89 Å, and lies 1.0 Å off the site. At a charge of +1, with one unpaired electron and 33% of the atoms' spin on one Hf and one Si, it has 3 C at 2.26 Å and 6 Si at 2.37 to 2.74 Å, where C had 4 Si at 1.89 Å (of which 1 Si is now 2.84 Å away), and lies 1.2 Å off the site. At a charge of +2, it has 3 C at 2.17 Å and 3 Si at 2.37 Å, where C had 4 Si at 1.89 Å (of which 1 Si is now 2.99 Å away), and lies 1.3 Å off the site. At a charge of +3, with one unpaired electron and 53% of the atoms' spin on one Hf and one Si, it has 3 C at 2.15 to 2.19 Å and 3 Si at 2.38 to 2.45 Å, where C had 4 Si at 1.89 Å (of which 1 Si is now 3.06 Å away), and lies 1.3 Å off the site. At a charge of +4, it has 6 Si at 2.39 to 2.83 Å and 4 C at 2.42 Å, where C had 4 Si at 1.89 Å, and lies 1.1 Å off the site, and 2 Si atoms have moved 0.9 Å away from the defect's site.", "The defect's own relaxation in DD-RSH-CAM gained 0.02 eV at +4, 0.01 eV at +3, 0.01 eV at +2, 0.00 eV at +1, 0.02 eV at 0, 0.03 eV at −1 and 0.01 eV at −2.", "At a charge of +1 the defect can capture a hole from the valence-band top, which frees 1.67 eV. The atoms then move, by 2.4 amu^½ Å in mass-weighted distance, and give 0.42 eV to phonons, so the emission peaks at 1.24 eV. Of that relaxation, 0.10 eV is the correction for the cell's size, mostly for the ions' polarisation beyond it. The motion and its forces are only those within the cell. By the forces that set off that motion, the phonons' mean energy is 49 meV, and so the Huang–Rhys factor is 8.6. That makes the band 0.34 eV wide at half its height in the cold, and 0.39 eV at 300 K. The two states' parabolas cross 0.92 eV up, which is the classical barrier to capture without light. Any error in DD-RSH-CAM's gap passes into these energies. Stiff modes rule the phonons' mean energy, so the Huang–Rhys factor is a lower bound. This isn't the light of a transition within Hf's own d or f shells, which wasn't calculated. This hybrid's light, as it's calculated here, wasn't checked against measurement.", "Where Hf has a partly filled d or f shell, its levels are less sure, since its starting structures and spins come from semilocal functionals, and a hybrid too can misplace such a shell. That near the valence-band top, and at so high a charge, (+4/+3) may not lie in the gap at all, given the error of the correction for the cell's size.", "The charges +3 and +1 are stable by 0.07 eV at most, which is within this method's error, so they may not all be stable."]}, "run_times": ["HSE06 single point, with a search for lower states, in our DFT code (72 atoms): 85 s on 8 vCPUs (AMD EPYC).", "HSE06 relaxation, with a search for lower states, in our DFT code, 4 runs (72 atoms): 34 to 473 s each on 8 vCPUs (AMD EPYC, Intel Xeon).", "HSE06 band edges of the host in our DFT code (2 atoms): 5 s on 16 vCPUs (AMD EPYC).", "HSE06 relaxation, with a search for lower states, in our DFT code, 6 runs (72 atoms): 13 to 25 s each on one H200.", "DD-RSH-CAM single point, with a search for lower states, in our DFT code (72 atoms): 107 s on 8 vCPUs (AMD EPYC).", "DD-RSH-CAM relaxation, with a search for lower states, in our DFT code, 4 runs (72 atoms): 48 to 787 s each on 8 vCPUs (AMD EPYC, Intel Xeon).", "DD-RSH-CAM band edges of the host in our DFT code (2 atoms): 7 s on 16 vCPUs (AMD EPYC).", "DD-RSH-CAM relaxation, with a search for lower states, in our DFT code, 6 runs (72 atoms): 19 to 36 s each on one H200.", "HSE06 single point, with a search for lower states, in our DFT code (72 atoms): 12 s on one H200.", "DD-RSH-CAM single point, with a search for lower states, in our DFT code (72 atoms): 11 s on one H200.", "HSE06 single point of a reference in our DFT code, 2 runs (2 to 4 atoms): 16 to 30 s each on 8 vCPUs (AMD EPYC).", "r²SCAN single point, with a search for lower states, in our DFT code, 6 runs (72 atoms): 36 to 116 s each on 8 vCPUs (AMD EPYC, Intel Xeon).", "r²SCAN single point of a reference in our DFT code, 2 runs (2 to 4 atoms): 4 to 5 s each on 8 vCPUs (AMD EPYC).", "G₀W₀ of the host in our DFT code (2 atoms): 5 s on 16 vCPUs (AMD EPYC).", "G₀W₀ of a doped supercell in our DFT code, 3 runs (72 atoms): 26 to 58 s each on 16 vCPUs (AMD EPYC, Intel Xeon)."]}